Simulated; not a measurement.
{"formula": "La2GaGe", "space_group": "Amm2", "property": "magnetic moments under pressure", "method": {"name": "r²SCAN, from cells of slightly less and more volume with the shape and atoms relaxed, at 0 K", "program": "dft", "known_error": "In our tests of r²SCAN on three strongly magnetic metals, the net moment's fall with pressure was within 12% of the measured one in two of them, but three times too small in YFe₂, and in 29 crystals whose d ln m/d ln V was 1 or more, another meta-GGA found no magnetic order in half, and typically differed by a factor of two in the rest."}, "notes": ["The remaining notes are on the crystal's structure and ground state.", "r²SCAN can give a metal moments that are too large, or that the real one lacks, and can choose the wrong order."], "caution": "The crystal's structure or ground state is in some doubt; see the notes after the results.", "values": {"log_moment_slope_with_log_volume": 0.44, "hydrostatic_bulk_modulus_GPa": 59.6}, "structure": {"cell": {"a": 4.193, "b": 4.58, "c": 11.493}, "sites": [["La", "2a", 0, 0, 0], ["La", "2b", 0.5, 0, 0.2822], ["Ga", "2a", 0, 0, 0.7107], ["Ge", "2b", 0.5, 0, 0.5706]], "relaxed_in": "r²SCAN", "starting_structure": "a calculated one from the Open Quantum Materials Database"}, "ground_state": {"method": "r²SCAN", "program": "dft", "energy_above_hull_meV_per_atom": 25, "magnetic_order": "ferromagnetic", "kind_of_order_is_decided_in_this_method": false}, "notes_on_the_results": {"notes": ["With 2% less and more volume (steps of 0.02 in ln V), and the shape and atoms relaxed, in the same magnetic order, the pressure changes by +1.23 and −1.15 GPa, which is a bulk modulus of 59.6 GPa. Each 1% of volume changes a by 0.35%, b by 0.31% and c by 0.34%.", "The integral of the spin density's size, which is 0.28 μB per atom, changes by −0.98% when squeezed and by +0.77% when stretched, so d ln m/d ln V is 0.44. The net moment changes by −0.007 and +0.004 μB per formula unit.", "The remaining notes are on the crystal's structure and ground state.", "The magnetic order is undecided, since a rougher run with opposed spins, which are slight within the atomic spheres, ended near or below parallel spins and wasn't followed up."]}, "run_times": {"this_property": ["r²SCAN relaxation in a fixed cell, 6 runs (4 atoms, 1,760 k-points, spin-polarised): from 28 s (1 step) to 65 s (4 steps) on 16 vCPUs (AMD EPYC), summing to 4.4 min."]}}